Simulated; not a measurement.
{"property": "hyperfine couplings of a paramagnetic defect, as ESR and ENDOR would see them", "host": "monoclinic HfO₂", "formula": "HfO2", "defect": "Si on a site of Hf next to Ta on a site of Hf", "symbol": "Si_Hf–Ta_Hf", "charge": 0, "spin_S": "1/2", "method": "Every coupling is calculated by DFT, and not measured, in the plane-wave PAW program VASP 6.6.1 (a patched build), with the tensors as in Szász, Hornos, Marsman and Gali (Phys. Rev. B 88, 075202). Each is under its method's name: the screened hybrid HSE06; DD-PBE0, an unscreened hybrid with a share of 1/ε∞ = 0.22 of exact exchange (with ε∞ from r²SCAN in our DFT code); the meta-GGA r²SCAN; or the GGA PBEsol. With less exact exchange a trapped carrier tends to spread further. The cell has 144 sites, on r²SCAN's lattice from our DFT code, with the Γ point alone, a cutoff of 400 eV and the PAW files Hf_sv, O, Si_GW and Ta_sv_GW. The starting structure and the spin came from an earlier search over sites, shapes and spins, in r²SCAN and HSE06 in our DFT code. HSE06 relaxed it at that spin, aiming at forces under 0.05 eV/Å. Each method was then made self-consistent at that one structure and spin, from HSE06's orbitals. The contact term includes VASP's perturbative term for the core's polarisation at O, which VASP finds with a GGA's potential in every method. It leaves out the frozen core's polarisation at Hf, Si and Ta. No quadrupole coupling is given for Ta and Hf, as the field gradient there depends too much on the PAW file or on spin–orbit coupling. The calculation is scalar-relativistic, with no spin–orbit coupling, and so has no g shift and no orbital term. It has no vibrations either. Nuclear spins, moments and abundances are from EasySpin's table, after Stone (IAEA INDC(NDS)-0658 and 0650).", "lab_check": "For transition-metal guests' own nuclei, the method missed its check against 28 measured couplings: HSE06's median error in a coupling's size was 39%, with 8 within 30%. DD-PBE0's was 39%, r²SCAN's 51% and PBEsol's 48%. Even the 16 d³ and d⁵ ions of V to Fe, which have little orbital moment, were all too small in size in HSE06, by 30 to 57%. The 5 d⁷ and d⁸ ions of Co, Ni and Cu, whose orbital term is left out, were all too large, by 15 to 216%. For nuclei other than transition-metal guests' own, the method passed its check against 73 measured couplings of 45 centres: HSE06's median error in a coupling's size was 7%, with 65 within 30%. DD-PBE0's was 7%, r²SCAN's 10% and PBEsol's 19%. HSE06's median error in 16 measured quadrupole couplings' sizes was 8%, and 58 of 71 centres had the point group of their source's model. Signs weren't checked, and many of the measured values were read from abstracts or from others' tables. Another 8 measured centres have no finished calculation.", "known_error": "In tests in HSE06 on a few centres, the largest coupling of the atom with the most spin changed by up to 7% in a cell twice as large (5 centres, in SiC, AlN, Si₃N₄ and HfO₂), by up to 3% with a higher cutoff and finer grids (9 centres), and by under 1% when relaxed further (10). In the first two of those tests, weaker couplings changed by up to 11% and 6%. All of those were at the Γ point. For five more centres in smaller cells of InGaZnO₄, In₂O₃ and ZnO, three of them at a mean-value point, the higher cutoff and finer grids changed none by over 4%. In narrower gaps the spin reaches further, and the errors are larger: for Se⁺ in Si, in PBEsol, 512 sites on a mesh changed the nearest Si's coupling by about 20%, and a weaker one by over a factor of two. Each PAW file was tested on a few small radicals or free ions, against all-electron X2C in PySCF in the same functional, with the coupling's operator by our own code. Each isotope below has VASP's error in a for the worst test with s-like spin, and for the worst with pure p or d spin, whose a comes from polarisation alone, where there was such a test. Those errors are percentages of the all-electron HSE06 value, and a positive one lies on the side away from zero. With p or d spin, much of r²SCAN's and PBEsol's difference from HSE06 in a is this error in the core's treatment, so b and the atoms' spins compare the functionals more fairly. The field gradients weren't tested in that way. Quadrupole couplings of B, Zn, Ga, Ge and In may be somewhat off. Searching 61 defects again, with three times the random moves, found a lower state at 7 of their 183 stable charges (4%).", "definitions": "Couplings are for H = S·A·I, with the state's whole spin S, and include the sign of the isotope's magnetic moment. The isotropic part a is the contact term. The axial part b is half of the dipolar principal value of largest size, so an axial tensor has a + 2b along its axis and a − b across it. At g = 2, 28.0 MHz splits a line by 1 mT. Vzz is the electric field gradient's principal value of largest size, and η is |Vxx − Vyy|/|Vzz|. In the methods other than HSE06, b and Vzz are from the principal values whose axes lie nearest to HSE06's. An atom's spin is the net spin, in electrons, of all the space that is nearer to it than to any other atom, so a vacancy's is shared among its neighbours. The parts by angular momentum are those within its PAW sphere, which misses much of a diffuse orbital and can take in some of a neighbour's. Places are in Å from the defect's middle. They and the axes are in the Cartesian frame of the primitive cell below. A small v is a vacancy.", "notes": ["No a is given in r²SCAN for Ta. In the other methods it may be well off too, through the PAW file. "], "structure_in_HSE06": {"in_words": "One Ta lies on a 7-fold site of Hf, with 7 O at 1.97 to 2.24 Å. One Si lies 0.61 Å from a 7-fold site of Hf, with 3 O at 1.67 to 1.70 Å. Those two atoms are 4.00 Å apart.", "atoms_as_element_x_y_z_spin": ["Ta -1.16 -0.31 -1.60 0.01", "Si 1.16 0.31 1.60 0.61", "O 1.76 1.59 0.71 0.06", "O 2.39 -0.83 1.67 0.06", "O 1.40 0.83 3.19 0.04", "O -2.41 -1.66 -0.92 0.01", "O -0.67 1.21 -0.42 0.02", "O -2.85 0.77 -1.90 0.00", "O -0.15 -1.37 -0.18 0.05", "O -1.90 -0.94 -3.45 0.00", "O 0.36 -1.36 -2.61 0.00", "O -0.11 1.21 -2.87 0.00", "O -1.07 1.37 2.51 0.04", "O -0.57 -1.51 2.66 0.04", "Hf 3.14 -0.31 3.64 0.00"]}, "spin_on_all_atoms_by_element": {"HSE06": {"Hf": 0.04, "O": 0.34, "Si": 0.6, "Ta": 0.01}, "DD-PBE0": {"Hf": 0.04, "O": 0.35, "Si": 0.6, "Ta": 0.01}, "r²SCAN": {"Hf": 0.04, "O": 0.34, "Si": 0.6, "Ta": 0.02}, "PBEsol": {"Hf": 0.06, "O": 0.36, "Si": 0.55, "Ta": 0.02}}, "isotopes": {"²⁹Si": {"I": "1/2", "γ/2π_MHz/T": -8.465, "natural_abundance_percent": 4.6832, "tests_on_radicals": {"with s-like spin": {"all_electron_a_in_HSE06_MHz": -416, "VASP's_error_percent": {"HSE06": 1, "r²SCAN": -5, "PBEsol": 2}}, "with pure p spin": {"all_electron_a_in_HSE06_MHz": -145, "VASP's_error_percent": {"HSE06": 3, "r²SCAN": -15, "PBEsol": 8}}, "VASP's_error_in_b_in_HSE06_percent": -1}}, "¹⁸¹Ta": {"I": "7/2", "γ/2π_MHz/T": 5.163, "Q_barn": 3.17, "natural_abundance_percent": 99.988, "tests_on_radicals": {"with pure d spin": {"all_electron_a_in_HSE06_MHz": -978, "VASP's_error_percent": {"HSE06": 28, "r²SCAN": 41, "PBEsol": 19}}}}, "¹⁷O": {"I": "5/2", "γ/2π_MHz/T": -5.774, "Q_barn": -0.0256, "natural_abundance_percent": 0.038, "tests_on_radicals": {"with s-like spin": {"all_electron_a_in_HSE06_MHz": -275, "VASP's_error_percent": {"HSE06": 3, "r²SCAN": 15, "PBEsol": 6}}, "with pure p spin": {"all_electron_a_in_HSE06_MHz": -58.8, "VASP's_error_percent": {"HSE06": 5, "r²SCAN": 69, "PBEsol": 19}}, "VASP's_error_in_b_in_HSE06_percent": 2}}, "¹⁷⁷Hf": {"I": "7/2", "γ/2π_MHz/T": 1.728, "Q_barn": 3.37, "natural_abundance_percent": 18.6, "tests_on_radicals": {"with pure d spin": "none", "with s-like spin": {"all_electron_a_in_HSE06_MHz": 511, "VASP's_error_percent": {"HSE06": 10, "r²SCAN": 10, "PBEsol": 12}}, "VASP's_error_in_b_in_HSE06_percent": -7}}}, "about_the_shells": "No symmetry was imposed on the runs. The approximate point group has those of the crystal's operations that keep the nearby atoms within 0.07 Å (0.2 Å in a flexible network, if its bonds match), and the main spins and their couplings within 15%, in HSE06 or on a mesh if one was run. Spins and tensors are averaged over it, since the supercell and its k-point often have less symmetry than the defect. Where they split like nuclei by more than that, the group found is too low. A shell is the nuclei of one element that lie about as far from the defect's middle and whose principal values match within about 5% of the largest, by symmetry or by chance. Its values are their mean, and its place, neighbours and axis are those of one of them. Only the defect's own atoms, those with the most spin and the most strongly coupled are given, and none that lies nearly as close to the defect's image in the next cell. The values are for one frozen structure, whose spin can be gathered on fewer atoms than ESR finds. A real centre that hops or tunnels between like distortions shows their average, and one on another of the host's sites may differ.", "approximate_point_group": "C1", "shells": [{"nucleus": "²⁹Si", "count": 1, "role": "the defect's own and the one with the most spin in HSE06", "place_Å": "1.16 0.31 1.60", "neighbours": "3 O at 1.67 to 1.70 Å", "spin_on_each_atom": {"HSE06": 0.605, "DD-PBE0": 0.601, "r²SCAN": 0.603, "PBEsol": 0.553}, "spin_in_its_sphere_in_HSE06": {"s": 0.183, "p": 0.173, "d": 0.007}, "isotropic_a_MHz": {"HSE06": -1712, "DD-PBE0": -1704, "r²SCAN": -1697, "PBEsol": -1571}, "axial_b_MHz": {"HSE06": -59.8, "DD-PBE0": -59.3, "r²SCAN": -58.9, "PBEsol": -52.8}, "principal_values_in_HSE06_MHz": [-1832, -1653, -1652], "axis_of_b_in_HSE06": "0.91 0.30 0.29"}, {"nucleus": "¹⁸¹Ta", "count": 1, "role": "the defect's own", "place_Å": "-1.16 -0.31 -1.60", "from_the_nearest_atom_with_the_most_spin_Å": 4.0, "neighbours": "7 O at 1.97 to 2.24 Å", "spin_on_each_atom": {"HSE06": 0.013, "DD-PBE0": 0.014, "r²SCAN": 0.017, "PBEsol": 0.023}, "spin_in_its_sphere_in_HSE06": {"s": 0.002, "d": 0.014}, "isotropic_a_MHz": {"HSE06": -11.5, "DD-PBE0": -14.0, "PBEsol": -14.6}, "axial_b_MHz": {"HSE06": 1.18, "DD-PBE0": 1.27, "r²SCAN": 1.31, "PBEsol": 2.4}, "principal_values_in_HSE06_MHz": [-13.1, -12.3, -9.16], "axis_of_b_in_HSE06": "-0.15 0.99 -0.06"}, {"nucleus": "¹⁷O", "count": 1, "place_Å": "1.76 1.59 0.71", "from_the_nearest_atom_with_the_most_spin_Å": 1.67, "neighbours": "1 Si at 1.67 Å and 2 Hf at 2.13 to 2.18 Å", "spin_on_each_atom": {"HSE06": 0.056, "DD-PBE0": 0.056, "r²SCAN": 0.054, "PBEsol": 0.055}, "spin_in_its_sphere_in_HSE06": {"s": 0.007, "p": 0.038}, "isotropic_a_MHz": {"HSE06": -67.3, "DD-PBE0": -67.2, "r²SCAN": -68.5, "PBEsol": -65.2}, "core's_part_of_a_in_HSE06_MHz": 5.66, "axial_b_MHz": {"HSE06": -8.93, "DD-PBE0": -8.94, "r²SCAN": -8.76, "PBEsol": -8.33}, "principal_values_in_HSE06_MHz": [-85.2, -59.1, -57.7], "axis_of_b_in_HSE06": "0.70 0.69 -0.19", "quadrupole_coupling_eQVzz/h_MHz": {"HSE06": -3.29, "DD-PBE0": -3.27, "r²SCAN": -3.14, "PBEsol": -3.11}, "η_in_HSE06": 0.65}, {"nucleus": "¹⁷O", "count": 1, "place_Å": "2.39 -0.83 1.67", "from_the_nearest_atom_with_the_most_spin_Å": 1.67, "neighbours": "1 Si at 1.67 Å and 2 Hf at 2.11 to 2.17 Å", "spin_on_each_atom": {"HSE06": 0.055, "DD-PBE0": 0.055, "r²SCAN": 0.053, "PBEsol": 0.056}, "spin_in_its_sphere_in_HSE06": {"s": 0.006, "p": 0.041}, "isotropic_a_MHz": {"HSE06": -50.8, "DD-PBE0": -50.5, "r²SCAN": -52.0, "PBEsol": -47.7}, "core's_part_of_a_in_HSE06_MHz": 6.62, "axial_b_MHz": {"HSE06": -9.28, "DD-PBE0": -9.3, "r²SCAN": -9.14, "PBEsol": -8.81}, "principal_values_in_HSE06_MHz": [-69.4, -41.9, -41.1], "axis_of_b_in_HSE06": "0.94 -0.15 0.31", "quadrupole_coupling_eQVzz/h_MHz": {"HSE06": -3.01, "DD-PBE0": -2.98, "r²SCAN": -2.84, "PBEsol": -2.75}, "η_in_HSE06": 0.61}, {"nucleus": "¹⁷O", "count": 1, "place_Å": "-0.15 -1.37 -0.18", "from_the_nearest_atom_with_the_most_spin_Å": 2.77, "neighbours": "1 Ta at 2.04 Å and 2 Hf at 2.10 to 2.14 Å", "spin_on_each_atom": {"HSE06": 0.046, "DD-PBE0": 0.046, "r²SCAN": 0.044, "PBEsol": 0.045}, "spin_in_its_sphere_in_HSE06": {"s": 0.005, "p": 0.015}, "isotropic_a_MHz": {"HSE06": -41.3, "DD-PBE0": -41.2, "r²SCAN": -44.1, "PBEsol": -38.1}, "core's_part_of_a_in_HSE06_MHz": 1.9, "axial_b_MHz": {"HSE06": -3.44, "DD-PBE0": -3.46, "r²SCAN": -3.38, "PBEsol": -3.08}, "principal_values_in_HSE06_MHz": [-48.2, -38.0, -37.8], "axis_of_b_in_HSE06": "0.39 0.59 0.71", "quadrupole_coupling_eQVzz/h_MHz": {"HSE06": -1.71, "DD-PBE0": -1.68, "r²SCAN": -1.6, "PBEsol": -1.39}, "η_in_HSE06": 0.73}, {"nucleus": "¹⁷O", "count": 1, "place_Å": "1.40 0.83 3.19", "from_the_nearest_atom_with_the_most_spin_Å": 1.7, "neighbours": "1 Si at 1.70 Å and 2 Hf at 2.13 Å", "spin_on_each_atom": {"HSE06": 0.043, "DD-PBE0": 0.043, "r²SCAN": 0.041, "PBEsol": 0.043}, "spin_in_its_sphere_in_HSE06": {"s": 0.003, "p": 0.032}, "isotropic_a_MHz": {"HSE06": -28.6, "DD-PBE0": -28.4, "r²SCAN": -29.6, "PBEsol": -25.7}, "core's_part_of_a_in_HSE06_MHz": 5.35, "axial_b_MHz": {"HSE06": -7.43, "DD-PBE0": -7.43, "r²SCAN": -7.23, "PBEsol": -6.91}, "principal_values_in_HSE06_MHz": [-43.5, -21.5, -20.9], "axis_of_b_in_HSE06": "0.60 0.32 0.73", "quadrupole_coupling_eQVzz/h_MHz": {"HSE06": 2.58, "DD-PBE0": 2.54, "r²SCAN": 2.35, "PBEsol": 2.28}, "η_in_HSE06": 0.8}, {"nucleus": "¹⁷O", "count": 1, "place_Å": "-0.57 -1.51 2.66", "from_the_nearest_atom_with_the_most_spin_Å": 2.72, "neighbours": "3 Hf at 2.06 to 2.14 Å", "spin_on_each_atom": {"HSE06": 0.039, "DD-PBE0": 0.039, "r²SCAN": 0.037, "PBEsol": 0.039}, "spin_in_its_sphere_in_HSE06": {"s": 0.004, "p": 0.014}, "isotropic_a_MHz": {"HSE06": -33.0, "DD-PBE0": -32.9, "r²SCAN": -35.2, "PBEsol": -30.3}, "core's_part_of_a_in_HSE06_MHz": 1.92, "axial_b_MHz": {"HSE06": -3.3, "DD-PBE0": -3.32, "r²SCAN": -3.28, "PBEsol": -3.07}, "principal_values_in_HSE06_MHz": [-39.6, -29.8, -29.6], "axis_of_b_in_HSE06": "0.48 0.72 -0.51", "quadrupole_coupling_eQVzz/h_MHz": {"HSE06": -0.87, "DD-PBE0": -0.89, "r²SCAN": -0.97, "PBEsol": -0.99}, "η_in_HSE06": 0.49}, {"nucleus": "¹⁷⁷Hf", "count": 1, "place_Å": "3.52 2.75 0.97", "from_the_nearest_atom_with_the_most_spin_Å": 3.46, "neighbours": "7 O at 2.04 to 2.24 Å", "spin_on_each_atom": {"HSE06": 0.01, "DD-PBE0": 0.01, "r²SCAN": 0.011, "PBEsol": 0.012}, "spin_in_its_sphere_in_HSE06": {"p": 0.001, "d": 0.01}, "isotropic_a_MHz": {"HSE06": 14.5, "DD-PBE0": 14.7, "r²SCAN": 14.0, "PBEsol": 15.0}, "axial_b_MHz": {"HSE06": 1.02, "DD-PBE0": 1.03, "r²SCAN": 0.92, "PBEsol": 1.08}, "principal_values_in_HSE06_MHz": [16.6, 13.7, 13.3], "axis_of_b_in_HSE06": "0.82 0.55 0.16"}], "agreement_between_methods": {"about": "Each is against HSE06. The overlap is 1 − Σ|s − s′|/Σ(|s| + |s′|) over all atoms, and is 1 where their spins are the same. The counts and the mean are over the shells above that have a principal value of 5 MHz or more in HSE06, and the mean is of the changes' sizes, in the principal value whose axis lies nearest to that of HSE06's largest. DD-PBE0 has nearly HSE06's share of exact exchange in this host, so their agreement is little test.", "DD-PBE0": {"overlap_of_the_atoms'_spins": 1.0, "shells_with_the_same_sign_of_a": "8 of 8", "same_strongest_shell": true, "mean_change_in_the_largest_principal_value_percent": 3}, "r²SCAN": {"overlap_of_the_atoms'_spins": 0.98, "shells_with_the_same_sign_of_a": "7 of 7", "same_strongest_shell": true, "mean_change_in_the_largest_principal_value_percent": 3}, "PBEsol": {"overlap_of_the_atoms'_spins": 0.95, "shells_with_the_same_sign_of_a": "8 of 8", "same_strongest_shell": true, "mean_change_in_the_largest_principal_value_percent": 10}}, "host_crystal": {"space_group": "P2_1/c", "primitive_cell_Å": ["5.1136 0.0000 -0.0068", "0.0000 5.1816 0.0000", "-0.8647 0.0000 5.2237"], "supercell_matrix": [[-1, 2, -1], [1, 2, 1], [2, -1, -1]], "nearest_image_Å": 12.4}, "run_times": ["a rough start in PBEsol or PBEsol+U, an HSE06 relaxation, and the couplings in HSE06 and then in the three other methods, in VASP (144 atoms): 9,288 s on 16 vCPUs (AMD EPYC)."]}